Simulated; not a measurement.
{"formula": "Sc2MoO6", "space_group": "P4_2/mnm", "property": "surface energy and band edges", "of": {"face": "(1 0 1)", "termination": "ScO, with O at 0.21 Å beneath it as cut"}, "method": {"name": "r²SCAN on a slab, with HSE06 for the band edges that are marked so", "program": "dft", "known_error": "In our tests on ten faces, ionisation energies were on average 0.4 eV off in HSE06 and 0.8 in r²SCAN, and up to 1.1 and 1.7 too low (MgO), and seven faces' affinities 0.3 and 0.4 eV off on average, and up to 0.9 and 1.2; the surface energy is untested."}, "notes": ["The cut breaks 16.1 Sc–O (2.09 to 2.11 Å) bonds per nm², for the two new faces together.", "The slab is bare and stoichiometric. A learned potential (PET-OMat) chose its cut and starting positions, from which r²SCAN relaxed it, with its middle held. A reconstruction may have been missed.", "The remaining notes are on the crystal's structure and ground state.", "The gap in r²SCAN is typically 20 to 30% too narrow, by our tests."], "caution": "Some of these results are doubtful; see the notes after them.", "values": {"surface_energy_J_per_m2": 1.07, "ionisation_energy_eV": 7.08, "electron_affinity_eV": 4.95, "ionisation_energy_hse06_eV": 7.79, "electron_affinity_hse06_eV": 4.71, "gap_at_face_eV": 2.13, "tensile_surface_stress_averaged_over_directions_N_per_m": -1.7, "outer_atoms_move_out_from_slab_middle_A": {"Sc": -0.79, "O": -0.1}}, "structure": {"cell": {"a": 4.752, "c": 9.309}, "sites": [["Sc", "4e", 0, 0, 0.3333], ["Mo", "2a", 0, 0, 0], ["O", "4f", 0.2875, 0.2875, 0], ["O", "8j", 0.3101, 0.3101, 0.3472]], "relaxed_in": "r²SCAN", "starting_structure": "a calculated one from the Alexandria database", "slab": {"atoms": 90, "thickness_A": 21.2, "surface_cell": {"a": 4.75, "b": 10.45, "gamma": 90.0}}}, "ground_state": {"method": "r²SCAN", "program": "dft", "energy_above_hull_meV_per_atom": 50, "magnetic_order": "none"}, "notes_on_the_results": {"notes": ["The surface stress isn't converged with thickness: a thinner slab gives -1.4 N/m."]}, "run_times": {"this_property": ["The learned potential PET-OMat, first guess at the structure, which DFT may not use (18 atoms): 20 s on 4 vCPUs (Intel Xeon).", "The learned potential PET-OMat, screening and relaxations of candidate slabs, 3 runs (at most 128 atoms): from 2.0 min (1 face) to 8.1 min (13 faces) on 16 vCPUs, summing to 14 min.", "r²SCAN relaxation in a fixed cell, 2 runs (72 atoms, 6 k-points, cell with vacuum): 19 s (6 steps) and 32 s (8 steps) on 16 vCPUs (AMD EPYC).", "r²SCAN single point, 3 runs: from 12 s (18 atoms, 90 k-points) to 64 s (72 atoms, 9 k-points, cell with vacuum) on 4 vCPUs, summing to 1.7 min.", "r²SCAN single point (72 atoms, 9 k-points, cell with vacuum): 27 s on 16 vCPUs (AMD EPYC).", "r²SCAN relaxation in a fixed cell, 6 runs (cell with vacuum): from 25 s (54 atoms, 8 k-points, 6 steps) to 48 s (90 atoms, 8 k-points, 9 steps) on 16 vCPUs (AMD EPYC), summing to 4.0 min.", "r²SCAN single point, 6 runs (cell with vacuum): from 15 s (54 atoms, 10 k-points) to 31 s (90 atoms, 15 k-points) on 16 vCPUs (AMD EPYC), summing to 2.4 min.", "r²SCAN single point, 5 runs: from 13 s (18 atoms, 60 k-points) to 39 s (72 atoms, 4 k-points, cell with vacuum) on 4 vCPUs (AMD EPYC), summing to 2.6 min.", "r²SCAN single point with band energies, 4 runs (cell with vacuum): from 51 s (90 atoms, 10 k-points, bands at 18 k-points) to 74 s (90 atoms, 15 k-points, bands at 18 k-points) on 16 vCPUs (AMD EPYC), summing to 4.1 min.", "r²SCAN single point with band energies (18 atoms, 75 k-points, bands at 1 k-point): 6 s on 4 vCPUs (AMD EPYC).", "HSE06 single point with band energies (18 atoms, 75 k-points, bands at 3 k-points): 17 s on 16 vCPUs (AMD EPYC).", "HSE06 single point, 4 runs (cell with vacuum): from 80 s (54 atoms, 6 k-points) to 1.9 min (72 atoms, 4 k-points) on 16 vCPUs (AMD EPYC), summing to 6.2 min.", "Together these used 8.8 vCPU-hours.", "These runs were for 4 cuts of its faces together."]}}